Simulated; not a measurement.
{"formula": "PbTm2S4", "space_group": "Pnma", "property": "lattice thermal conductivity", "of": {"temperature_K": 600}, "method": {"name": "the phonons' Boltzmann equation with three-phonon, four-phonon and isotope scattering, and wave-like tunnelling between branches, on forces from r²SCAN", "program": "Our DFT code, phono3py 4.13 and FourPhonon 1.3, with our own scripts for the force constants", "known_error": "In our tests near 300 K, some in PBEsol, crystals that were too anharmonic for this method or had imaginary modes came out at 0.3 to 4 times the measured value."}, "notes": ["The crystal is taken as perfectly ordered, and any mixing of its elements on one kind of site, as in a solid solution, would usually lower the conductivity, and greatly if their masses differ widely.", "Wavevectors q are in the reciprocal axes of the conventional cell.", "The vibrations are calculated without spin–orbit coupling, which can shift them with such heavy atoms.", "Our tests of these vibrations against measurement had no crystal with a partly filled 4f shell in the core.", "The remaining notes are on the crystal's structure and ground state.", "Tm is calculated as trivalent, with its 4f electrons held in the core, so their moment and levels are left out. Its PAW file is pslibrary's, regenerated with an added f projector that was set by agreement with VASP.", "Tm's empty 4f level may really lie below the conduction band, and narrow the gap.", "The gap in r²SCAN is usually too narrow, unless a real 4f level lies inside it.", "With spin–orbit coupling a gap in r²SCAN is usually too narrow, so it needn't be nearer the real one than the gap without.", "The ground state's values with spin–orbit coupling are our DFT code's without it, plus the changes that VASP finds in r²SCAN, since our DFT code can't add it with our PAW files that hold 4f electrons in the core."], "caution": "Some of these results are doubtful; see the notes after them.", "structure": {"cell": {"a": 11.952, "b": 3.919, "c": 14.238}, "sites": [["Pb", "4c", 0.2268, 0.25, 0.1634], ["Tm", "4c", 0.0599, 0.25, 0.3903], ["Tm", "4c", 0.0838, 0.25, 0.8997], ["S", "4c", 0.0882, 0.25, 0.576], ["S", "4c", 0.2948, 0.25, 0.832], ["S", "4c", 0.3742, 0.25, 0.5274], ["S", "4c", 0.4806, 0.25, 0.2871]], "relaxed_in": "r²SCAN", "starting_structure": "a calculated one from the Materials Project"}, "values": {"conductivity_W_per_m_K": null}, "ground_state": {"method": "r²SCAN", "program": "our DFT code", "energy_above_hull_meV_per_atom": 0, "magnetic_order_without_4f_moments": "none"}, "notes_on_the_results": {"notes": ["The conductivity isn't settled, since at 600 K the calculated widths of its phonons are on average 27.4% of their frequencies, counting none as over 100%, and we trust this perturbation theory only up to 8%. Without four-phonon scattering, whose calculated rates are unsure once they are so high, the mean width would be 16.9%. The fitted force constants give no imaginary phonon.", "The solution itself came to 0.37 W/(m K), as a mean over directions. That and the figures below may be far off, and count as no values. In our tests, crystals that were too anharmonic mostly came out at 0.4 to 0.9 times their measured conductivities, but CuI at 4 times. The force constants were fitted to the forces in 50 randomly displaced supercells, with Born charges found by perturbation theory in our DFT code with r²SCAN.", "By direction, the solution came to 0.32 W/(m K) along a, 0.48 along b and 0.31 along c.", "The heat capacity is 1.71 MJ/(m³ K). In displacements as large as classical thermal motion's, the cubic forces are 26% of the harmonic ones. The strongest bonds set that figure, which says little of a loosely held atom. Over all the modes, most of which carry little heat, the phonons' widths are on average 27.4% of their frequencies, and would be 16.9% without four-phonon scattering. Four-phonon collisions make 34% of the scattering of those that carry the heat.", "Half of the heat is carried by phonons below 84 cm⁻¹, and nine tenths below 248, in a spectrum that reaches 343. Half is carried by free paths of over 0.45 nm, in modes that hold 6.8% of the heat capacity. Half is carried by phonons that are faster than 1.2 km/s, and half by those that live longer than 0.40 ps. These medians follow whichever modes still carry the heat, so more scattering can raise them.", "By frequency, in steps of 50 cm⁻¹ from zero, the shares of the heat are 21, 45, 13, 4, 8 and 5%, with 5% above 300. By branch, counted from the lowest at each wavevector, the first 6 carry 2, 5, 2, 2, 2 and 1%, and the other 78 together 87%.", "These are the 8 modes with the largest shares of the heat on this mesh of 195 wavevectors, each with its number of equivalent wavevectors, its frequency, speed and lifetime, and their joint share: branch 2 at q = (0, 1/13, 0), ×2, 16 cm⁻¹, 2.3 km/s, 3.3 ps, 2.1%; branch 7 at q = (1/5, 0, 0), ×2, 21 cm⁻¹, 3.2 km/s, 1.6 ps, 1.7%; branch 23 at q = (1/5, 3/13, 1/3), ×8, 88 cm⁻¹, 2.5 km/s, 0.67 ps, 1.2%; branch 23 at q = (1/5, 3/13, 0), ×4, 85 cm⁻¹, 3.1 km/s, 0.77 ps, 1.1%; branch 2 at q = (1/5, 1/13, 0), ×4, 18 cm⁻¹, 2.0 km/s, 1.4 ps, 1.1%; branch 20 at q = (1/5, 2/13, 1/3), ×8, 67 cm⁻¹, 2.2 km/s, 0.62 ps, 1.0%; branch 1 at q = (1/5, 0, 0), ×2, 9 cm⁻¹, 1.5 km/s, 4.1 ps, 0.8%; branch 18 at q = (1/5, 2/13, 0), ×4, 62 cm⁻¹, 3.4 km/s, 0.40 ps, 0.8%. The modes nearest Γ also stand for the longer waves that the mesh misses, so their shares, and those of the lowest frequencies, depend on the mesh. The four-phonon rates are sampled at random, so the lifetime and share of a mode that is scattered mostly that way can be far off.", "It would be 22% higher without four-phonon scattering, the same with one isotope of each element, and the same by relaxation times. Tunnelling between modes gives 74% of it, or 0.27 W/(m K), which is left out of the shares of the heat above. In grains of 100 nm, whose walls scatter every phonon, it is 0.37 W/(m K), or 100% as much. That includes 0.27 W/(m K) of tunnelling, which was calculated again with the walls' scattering added to the modes' widths. Of the heat in those grains, tunnelling aside, half is carried below 84 cm⁻¹ and nine tenths below 249, and the lowest three branches carry 9%. With tunnelling, the conductivity within such a grain is 0.32 W/(m K) along a, 0.47 along b and 0.31 along c. Tunnelling isn't calculated again for the mean values without four-phonon scattering and with one isotope of each element, but is held at 0.27 W/(m K).", "By the fitted force constants, the lowest optical mode at Γ is 17 cm⁻¹, moving the atoms mostly along b, with 100% of its kinetic energy on Pb; and the lowest mode of the waves that double the cell, at q = (0, 1/2, 0), is 11 cm⁻¹, moving the atoms mostly along a, with 97% of its kinetic energy on Pb. Under 40 cm⁻¹ the fit can be off by tens of cm⁻¹, and can hide a weak instability. A mode can be low because its atoms are heavy, so these shares needn't show which atom is held most loosely.", "At 600 K its phonons are strongly damped. Heat then also shifts their frequencies, which is left out, and can change the value by a third or more. The 4f levels of Tm, which scatter phonons and hold heat in a real crystal, are left out.", "In its harmonic spectrum, by frozen waves, a mode at Γ or on the zone's boundary is too soft, beside the calculation's noise, to be sure of its frequency or that it's real.", "The remaining notes are on the crystal's structure and ground state.", "The ground state's band edges weren't searched for again with spin–orbit coupling, so its gap with that may be too wide."]}, "run_times": {"this_property": ["Drawing of randomly displaced supercells: 2 s on 4 vCPUs (AMD EPYC).", "Our DFT code, r²SCAN single point, 54 runs: from 21 s (84 atoms, 5 k-points) to 2.0 min (140 atoms, 2×2×2 k-mesh) on 16 vCPUs (AMD EPYC), summing to 35 min.", "Our DFT code, r²SCAN DFPT permittivity and Born charges with their ground state (28 atoms, 24 k-points, 160-point k-mesh for the field's response in a reduced basis): 13 min on 16 vCPUs (AMD EPYC).", "phono3py and FourPhonon, phonon Boltzmann transport with three-phonon scattering and randomly sampled four-phonon processes, after a fit of force constants to given forces (28 atoms, 195 three-phonon q-points): 6.6 min on 16 vCPUs (AMD EPYC).", "Together these used 15 vCPU-hours."]}}